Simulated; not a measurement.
{"formula": "Y2Zn4Al3", "space_group": "Cmce", "property": "relaxed structure and formation energy", "method": {"name": "r²SCAN", "program": "dft", "known_error": "On alloys and other crystals with few anions or none in our tests, it missed measured formation enthalpies by 0.05 eV per atom and volumes by 1.5% on average. Its competing phases and elements may have used any of our builds. Put on one zero, their energies agreed within 0.13 meV per atom in nine of ten, but about one magnetic run in fifty ended in another state."}, "notes": ["A learned potential took the relaxation's first steps, and DFT finished it. No distortion of lower symmetry was looked for, except any that an order of spins or orbitals brings, so the crystal may be unstable against one.", "The hull is built from a list of measured and predicted phases of these elements, in the same method. Most of those were relaxed by a learned potential and then loosely by DFT, which in a few left the potential's cell as it was.", "In our tests the cohesive energies of 22 transition metals missed by 0.4 eV per atom on average, and a compound carries its elements' errors in proportion.", "The states at the Fermi level are averaged over about 0.1 eV.", "A label such as Zn1 counts that element's sites, in the structure's order.", "The formation energy is relative to hcp Y (ferromagnetic in r²SCAN, unlike the real metal; the moments lower that metal by about 40 meV per Y atom), hcp Zn and fcc Al.", "Our list of phases has no other structure of this formula, so none was compared."], "values": {"formation_energy_eV_per_atom": -0.371, "energy_above_hull_meV_per_atom": 94, "cohesive_energy_eV_per_atom": 3.14, "band_gap_eV": 0.0, "states_at_fermi_level_per_eV_per_atom": 0.47, "unenhanced_sommerfeld_coefficient_mJ_per_K2_per_mol_of_atoms": 1.1, "density_g_per_cm3": 5.22, "volume_Å3_per_atom": 18.39, "magnetic_order": "none", "dimensions_of_bonding": 3, "is_polar": false, "nearest_neighbours_Å": {"Zn–Al": 2.55, "Y–Zn": 3.07}, "neighbours": {"Y": "8 Zn at 3.07 to 3.50 Å, 7 Al at 3.08 to 3.58 Å and 3 Y (1 at 3.53 and 2 at 3.67 Å)", "Zn1": "3 Al (1 at 2.55 and 2 at 2.58 Å), 4 Zn (2 at 2.86 and 2 at 2.97 Å) and 4 Y (2 at 3.07 and 2 at 3.18 Å)", "Zn2": "5 Al (2 at 2.63, 1 at 2.64 and 2 at 2.70 Å), 2 Zn at 2.97 Å and 4 Y (3 at 3.11 and 1 at 3.50 Å)", "Al1": "6 Zn (4 at 2.58 and 2 at 2.64 Å) and 6 Y (4 at 3.36 and 2 at 3.44 Å) [icosahedron]", "Al2": "5 Zn (1 at 2.55, 2 at 2.63 and 2 at 2.70 Å), 2 Al at 2.86 Å and 4 Y (2 at 3.08 and 2 at 3.58 Å)"}, "lowest_mixture_of_other_formulas": [{"formula": "YZn2Al2", "space_group": "I4/mmm", "share_of_atoms": 0.833, "formation_energy_eV_per_atom": -0.467, "structure_is_by_analogy": true}, {"formula": "YZn2", "space_group": "Imma", "share_of_atoms": 0.167, "formation_energy_eV_per_atom": -0.453, "structure_is_by_analogy": true}], "energy_above_that_mixture_meV_per_atom": 94}, "structure": {"cell": {"a": 5.721, "b": 15.257, "c": 7.584}, "sites": [["Y", "8f", 0, 0.1049, 0.4013], ["Zn", "8e", 0.25, 0.4346, 0.25], ["Zn", "8f", 0, 0.1731, 0.0155], ["Al", "4a", 0, 0, 0], ["Al", "8e", 0.25, 0.2674, 0.25]], "relaxed_in": "r²SCAN", "before_relaxation": {"source": "a calculated one from the Alexandria database", "space_group": "Cmce", "cell": {"a": 5.751, "b": 15.355, "c": 7.667}, "sites": [["Y", "8f", 0, 0.1054, 0.4013], ["Zn", "8e", 0.25, 0.4355, 0.25], ["Zn", "8f", 0, 0.1735, 0.0174], ["Al", "4a", 0, 0, 0], ["Al", "8e", 0.25, 0.2676, 0.25]]}}, "notes_on_the_results": {"notes": ["No lower state came from starting with parallel or opposed spins."]}, "run_times": {"relaxation_and_ground_state": ["The learned potential PET-MAD, first guess at the structure, which DFT may not use (18 atoms): 8 s on 4 vCPUs (AMD EPYC).", "r²SCAN single point, 2 runs (18 atoms): 13 s (96 k-points, light settings) and 43 s (36 k-points, spin-polarised) on 4 vCPUs (Intel Xeon).", "r²SCAN single point, 9 runs: from 10 s (18 atoms, 96 k-points, spin-polarised, light settings) to 20 s (36 atoms, 48 k-points, spin-polarised, light settings) on 16 vCPUs (Intel Xeon), summing to 2.0 min.", "r²SCAN relaxation (18 atoms, 120 k-points, 5 steps): 13 s on 16 vCPUs (Intel Xeon).", "r²SCAN single point with band energies (18 atoms, 144 k-points, bands at 134 k-points): 13 s on 16 vCPUs (Intel Xeon).", "Together these used 44 vCPU-minutes."]}}